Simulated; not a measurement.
{"formula": "IrZn2", "space_group": "Pnma", "property": "electric field gradients and quadrupole couplings", "method": {"name": "r²SCAN", "program": "dft", "known_error": "These runs use's own PAW data, which differ from the ground state's."}, "notes": ["The gradients are for atoms at rest. Vzz is the tensor's principal value of largest size. A coupling is the size of eQVzz/h, for the isotope's tabulated quadrupole moment Q (Stone, IAEA, INDC(NDS)-0833, 2021). A site's number counts its element's sites in the structure's order.", "Spin–orbit coupling is left out, which can move the gradients at and beside Ir. In our tests it moved some heavy elements' by next to nothing, and Bi's in Bi₂Se₃ by over half."], "caution": "Some of these results are doubtful; see the notes after them.", "values": {"sites": {"Ir": {"Vzz_1e21_V_per_m2": -5.75, "asymmetry": 0.86, "Vzz_axis": "towards a neighbouring Zn", "isotope": "191Ir", "quadrupole_coupling_size_MHz": 114, "highest_NQR_line_MHz": 63.3}, "Zn1": {"Vzz_1e21_V_per_m2": 7.48, "asymmetry": 0.32, "isotope": "67Zn", "quadrupole_coupling_size_MHz": 22.1, "highest_NQR_line_MHz": 6.49}, "Zn2": {"Vzz_1e21_V_per_m2": -4.06, "asymmetry": 0.4, "isotope": "67Zn", "quadrupole_coupling_size_MHz": 12.0, "highest_NQR_line_MHz": 3.49}}}, "structure": {"cell": {"a": 5.151, "b": 4, "c": 7.955}, "sites": [["Ir", "4c", 0.1409, 0.25, 0.1205], ["Zn", "4c", 0.1404, 0.25, 0.7826], ["Zn", "4c", 0.1419, 0.25, 0.4486]], "relaxed_in": "r²SCAN", "starting_structure": "a calculated one from the Alexandria database"}, "ground_state": {"method": "r²SCAN", "program": "dft", "energy_above_hull_meV_per_atom": 36, "magnetic_order": "none"}, "notes_on_the_results": {"notes": ["By Löwdin's projections in the DFT code, Ir's d orbitals hold 8.60 electrons, and dxy + dx²−y² − (dxz + dyz)/2 − dz² is 0.00, with z along the axis of Vzz. These counts move charge from anions to cations, so they compare only between sites with like neighbours, and to about 0.03 electron. A positive imbalance makes Vzz more positive, but uneven p orbitals, which aren't counted, often outweigh it.", "The gradient at Ir is less sure than the known error says.", "At Zn1 and Zn2, a coarser mesh of k-points may change the gradient by up to a quarter, or by 0.04 × 10²¹ V/m² where it is small.", "Where the asymmetry is near 1, Vzz's sign and axis say little.", "The remaining notes are on the crystal's structure and ground state.", "Another structure of this formula, one from OQMD in space group Cmcm, lies 30 meV per atom below the crystal."]}, "run_times": {"this_property": ["r²SCAN single point with electric field gradients (12 atoms, 1,188 k-points): 1.7 min on 4 vCPUs (Intel Xeon).", "r²SCAN single point with electric field gradients on a coarser k-mesh as a check (12 atoms, 504 k-points): 41 s on 4 vCPUs (Intel Xeon).", "r²SCAN single point (12 atoms, 504 k-points): 49 s on 4 vCPUs (Intel Xeon).", "Together these used 13 vCPU-minutes."]}}